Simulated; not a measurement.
{"material": "amorphous Si₀.₈Sc₀.₂O₁.₆₃N₀.₁₈ on monolayer WSe₂", "family": "amorphous insulators on monolayer channels", "design": {"channel": "WSe2", "host": "Si", "guest": "Sc", "share": 0.2, "nitrogen": 0.1}, "what": "one cell of amorphous Si₀.₈Sc₀.₂O₁.₆₃N₀.₁₈", "formula": "Sc8N8O66Si33", "method": "Quenched from the melt with the learned potential PET-MAD, which also gave the vibrations, and relaxed with its cell in r²SCAN (our DFT code). The gap with vibrations is from one snapshot, so its difference from the gap at rest is noisy. A gap is at Γ. It passes over one filled level for every 20 anions, and up to as many empty ones that are spread over fewer than ten atoms. The optical permittivity is from r²SCAN in VASP.", "check_against_measurements": {"summary": "This method failed its check, against 20 barriers for holes by photoemission on MoS₂ and WS₂ of one or more layers. A change of insulator was 1.31 eV off (root mean square), where 0.5 was allowed and predicting no change gives 1.28. The values were 1.0 eV off, and the worst, one each of TiO₂ and ZnO, 2.5 eV. Three changes of channel on silica were 0.95 eV off, against 0.57. Six conduction edges by internal photoemission were from 0.4 eV too low to 1.4 eV too high. These figures are from before hydrogen was tethered to the anions in the melt. The channel's gap, which the barrier for electrons subtracts, is unchecked, as are the density, the permittivity and the bonds.", "properties": {}}, "caveats": ["By our own rule, a cell is partly crystallised if its cations' strongest Bragg peak is over half a perfect crystal's. Glassy ones have 0.15 to 0.4 of it, and some lie between.", "The hybrid's gaps of these glasses can miss those of real films by about 2 eV either way. Silica's is 9.9 eV against a measured 8.9 (Afanas'ev and Stesmans, 2000)."], "quench_ps": 14.1, "partly_crystallised": false, "density_g_cm3": 2.535, "optical_permittivity_zz": 2.576, "gap_ev": {"r2scan": 3.925, "hse06": 5.165, "dielectric_dependent_pbe0": 7.584, "dielectric_dependent_pbe0_with_vibrations": 7.041}, "cations": {"Sc": {"anions_around": 5.625, "median_bond_angstrom": 2.143}, "Si": {"anions_around": 4.0, "median_bond_angstrom": 1.63}}, "largest_force_left_ev_angstrom": 0.05, "structure_from_learned_potential": {"lattice_angstrom": [[11.725, 0.0, 0.0], [0.0, 11.725, 0.0], [0.0, 0.0, 11.725]], "sites_fractional": [["Sc", 0.366, 0.3559, 0.8305], ["O", 0.5024, 0.7751, 0.744], ["O", 0.8939, 0.7427, 0.555], ["O", 0.3249, 0.2027, 0.8121], ["O", 0.4208, 0.3068, 0.4515], ["O", 0.1005, 0.9174, 0.8755], ["Si", 0.0369, 0.5726, 0.1392], ["Sc", 0.6329, 0.4439, 0.1088], ["O", 0.39, 0.5215, 0.5195], ["Si", 0.9408, 0.1682, 0.2456], ["O", 0.4826, 0.3352, 0.975], ["O", 0.0605, 0.4219, 0.6452], ["Si", 0.3806, 0.0834, 0.8491], ["Si", 0.3472, 0.7288, 0.0083], ["O", 0.4516, 0.9602, 0.1513], ["O", 0.8115, 0.742, 0.1959], ["O", 0.8536, 0.8664, 0.0206], ["Si", 0.1374, 0.0046, 0.2176], ["O", 0.0776, 0.5909, 0.8108], ["O", 0.5685, 0.9239, 0.5917], ["Si", 0.6898, 0.7031, 0.2465], ["Sc", 0.9444, 0.6847, 0.7293], ["O", 0.9082, 0.5024, 0.1399], ["O", 0.0489, 0.658, 0.2498], ["Sc", 0.6477, 0.2199, 0.2671], ["Si", 0.1866, 0.5633, 0.9113], ["O", 0.1416, 0.5588, 0.0381], ["N", 0.0641, 0.104, 0.3033], ["O", 0.9084, 0.817, 0.8144], ["O", 0.8253, 0.2477, 0.9112], ["O", 0.6859, 0.7353, 0.6081], ["O", 0.7375, 0.4544, 0.9228], ["O", 0.2949, 0.0068, 0.9201], ["O", 0.8219, 0.1415, 0.5866], ["Si", 0.4066, 0.1629, 0.4435], ["Si", 0.3884, 0.3911, 0.5596], ["O", 0.2618, 0.3575, 0.6009], ["O", 0.6873, 0.3318, 0.4794], ["O", 0.9548, 0.9571, 0.505], ["Si", 0.8655, 0.4031, 0.2243], ["Si", 0.4992, 0.2065, 0.0266], ["O", 0.8136, 0.5957, 0.7757], ["Si", 0.3971, 0.0711, 0.2115], ["O", 0.6306, 0.1182, 0.7084], ["N", 0.4792, 0.7946, 0.9844], ["O", 0.6745, 0.8406, 0.8645], ["Si", 0.5591, 0.7879, 0.6185], ["Sc", 0.7947, 0.161, 0.0555], ["O", 0.0558, 0.8352, 0.6663], ["O", 0.3765, 0.6492, 0.1159], ["Sc", 0.798, 0.1356, 0.7741], ["Si", 0.5407, 0.8674, 0.1031], ["Si", 0.1616, 0.1855, 0.3856], ["Si", 0.561, 0.7599, 0.868], ["O", 0.755, 0.3256, 0.7311], ["Si", 0.8625, 0.7364, 0.0683], ["N", 0.9496, 0.0351, 0.7327], ["O", 0.652, 0.5819, 0.1921], ["Si", 0.0046, 0.909, 0.7786], ["Si", 0.4812, 0.6036, 0.454], ["Si", 0.9184, 0.0504, 0.5962], ["O", 0.0897, 0.4567, 0.2083], ["Si", 0.0124, 0.8272, 0.5298], ["O", 0.7913, 0.4571, 0.3289], ["O", 0.9834, 0.6807, 0.0524], ["O", 0.1337, 0.0124, 0.0781], ["O", 0.6174, 0.1821, 0.0958], ["O", 0.4278, 0.0145, 0.7388], ["O", 0.6484, 0.9399, 0.0581], ["N", 0.1021, 0.7676, 0.4492], ["N", 0.31, 0.4842, 0.2655], ["O", 0.4545, 0.6428, 0.3273], ["O", 0.2461, 0.8212, 0.0265], ["O", 0.0925, 0.2439, 0.4971], ["O", 0.4739, 0.3634, 0.6678], ["O", 0.9535, 0.4057, 0.8335], ["Si", 0.7178, 0.4624, 0.4441], ["O", 0.4924, 0.1117, 0.9268], ["O", 0.7688, 0.6643, 0.9943], ["Si", 0.5298, 0.0408, 0.6515], ["Si", 0.7341, 0.5915, 0.8852], ["O", 0.2738, 0.1243, 0.4555], ["O", 0.5552, 0.3604, 0.2295], ["O", 0.6, 0.6246, 0.8681], ["O", 0.9476, 0.1506, 0.1091], ["O", 0.5948, 0.5262, 0.4475], ["O", 0.3005, 0.6446, 0.9044], ["O", 0.7186, 0.7133, 0.3855], ["O", 0.2559, 0.7211, 0.2849], ["O", 0.9447, 0.3039, 0.2807], ["O", 0.5891, 0.7922, 0.2082], ["O", 0.4832, 0.7197, 0.5284], ["O", 0.3936, 0.1817, 0.1183], ["Si", 0.7718, 0.6862, 0.5109], ["Si", 0.1237, 0.7552, 0.3118], ["O", 0.7664, 0.3349, 0.1481], ["N", 0.4725, 0.1364, 0.3182], ["Si", 0.1904, 0.9387, 0.9775], ["N", 0.2224, 0.2846, 0.3038], ["Si", 0.1351, 0.3704, 0.5399], ["O", 0.1007, 0.8772, 0.246], ["Si", 0.7419, 0.9164, 0.9593], ["Si", 0.0752, 0.4473, 0.7802], ["Si", 0.3421, 0.6219, 0.2483], ["Sc", 0.6295, 0.278, 0.6262], ["N", 0.2053, 0.4314, 0.8466], ["O", 0.7738, 0.0422, 0.9157], ["O", 0.4881, 0.1314, 0.5534], ["O", 0.8015, 0.1362, 0.2645], ["Sc", 0.3867, 0.3292, 0.2591], ["O", 0.7919, 0.5489, 0.5261], ["O", 0.1378, 0.456, 0.4332], ["Si", 0.8209, 0.3689, 0.8467], ["Si", 0.1823, 0.4248, 0.3008], ["O", 0.2708, 0.0335, 0.248]]}, "structure_after_r2scan": {"lattice_angstrom": [[11.609, 0.112, -0.228], [0.112, 11.84, -0.227], [-0.228, -0.227, 11.707]], "sites_fractional": [["Sc", 0.3687, 0.3549, 0.8237], ["O", 0.4995, 0.7794, 0.7402], ["O", 0.8989, 0.7256, 0.5533], ["O", 0.322, 0.2054, 0.8098], ["O", 0.43, 0.3089, 0.4548], ["O", 0.0908, 0.935, 0.8711], ["Si", 0.0351, 0.5732, 0.1403], ["Sc", 0.6271, 0.4352, 0.1068], ["O", 0.3978, 0.5224, 0.5225], ["Si", 0.9474, 0.1722, 0.248], ["O", 0.4863, 0.3325, 0.981], ["O", 0.0625, 0.4251, 0.6465], ["Si", 0.3765, 0.0852, 0.8438], ["Si", 0.3459, 0.7311, 0.0072], ["O", 0.4529, 0.9605, 0.1485], ["O", 0.81, 0.7359, 0.1988], ["O", 0.8548, 0.86, 0.0275], ["Si", 0.1444, 0.0085, 0.216], ["O", 0.0736, 0.5863, 0.8197], ["O", 0.5722, 0.9229, 0.5959], ["Si", 0.6882, 0.6968, 0.2453], ["Sc", 0.9433, 0.6856, 0.7353], ["O", 0.9066, 0.5014, 0.1368], ["O", 0.0469, 0.6684, 0.2459], ["Sc", 0.6538, 0.2256, 0.2792], ["Si", 0.1866, 0.5584, 0.9195], ["O", 0.1453, 0.5557, 0.0468], ["N", 0.0724, 0.1081, 0.3051], ["O", 0.9024, 0.8237, 0.8129], ["O", 0.8225, 0.2481, 0.9181], ["O", 0.6911, 0.7347, 0.6102], ["O", 0.7375, 0.4538, 0.9147], ["O", 0.2926, 0.0107, 0.9122], ["O", 0.7813, 0.1297, 0.5718], ["Si", 0.416, 0.1675, 0.4414], ["Si", 0.4009, 0.395, 0.5645], ["O", 0.2737, 0.3688, 0.6095], ["O", 0.6929, 0.324, 0.4613], ["O", 0.9149, 0.9397, 0.5014], ["Si", 0.8702, 0.4056, 0.2219], ["Si", 0.4993, 0.2038, 0.029], ["O", 0.817, 0.5964, 0.7789], ["Si", 0.4028, 0.074, 0.2089], ["O", 0.6235, 0.1177, 0.7224], ["N", 0.4795, 0.7898, 0.9836], ["O", 0.6716, 0.8401, 0.8667], ["Si", 0.5618, 0.7886, 0.6195], ["Sc", 0.7935, 0.1643, 0.062], ["O", 0.0467, 0.84, 0.6644], ["O", 0.3702, 0.6591, 0.1192], ["Sc", 0.7868, 0.1306, 0.7888], ["Si", 0.5429, 0.8649, 0.1039], ["Si", 0.1701, 0.1934, 0.3862], ["Si", 0.5592, 0.7589, 0.8651], ["O", 0.7614, 0.3122, 0.7283], ["Si", 0.8577, 0.7313, 0.071], ["N", 0.9256, 0.0339, 0.7227], ["O", 0.6489, 0.5779, 0.1851], ["Si", 0.9928, 0.9151, 0.7735], ["Si", 0.4837, 0.6006, 0.4532], ["Si", 0.8775, 0.0374, 0.5885], ["O", 0.0859, 0.4646, 0.2188], ["Si", 0.9999, 0.8244, 0.5276], ["O", 0.7959, 0.4597, 0.3273], ["O", 0.9769, 0.6707, 0.0472], ["O", 0.1399, 0.0194, 0.077], ["O", 0.6177, 0.1794, 0.1028], ["O", 0.4191, 0.0185, 0.7287], ["O", 0.6504, 0.9354, 0.0643], ["N", 0.0984, 0.7904, 0.4445], ["N", 0.3106, 0.4874, 0.2633], ["O", 0.4589, 0.6392, 0.326], ["O", 0.2449, 0.8275, 0.0132], ["O", 0.103, 0.2552, 0.4959], ["O", 0.4891, 0.361, 0.6702], ["O", 0.9561, 0.3968, 0.8339], ["Si", 0.7203, 0.4565, 0.4389], ["O", 0.491, 0.1098, 0.9256], ["O", 0.7583, 0.6647, 0.9943], ["Si", 0.5279, 0.0406, 0.6532], ["Si", 0.7317, 0.5889, 0.8812], ["O", 0.2839, 0.132, 0.4555], ["O", 0.5574, 0.3608, 0.2329], ["O", 0.5973, 0.6239, 0.854], ["O", 0.95, 0.1489, 0.1117], ["O", 0.5955, 0.5184, 0.4443], ["O", 0.2981, 0.639, 0.9076], ["O", 0.7174, 0.7024, 0.386], ["O", 0.2562, 0.7219, 0.2953], ["O", 0.9522, 0.3083, 0.2796], ["O", 0.5885, 0.7905, 0.2099], ["O", 0.4869, 0.7192, 0.5254], ["O", 0.3931, 0.1812, 0.1164], ["Si", 0.7713, 0.6761, 0.5123], ["Si", 0.1234, 0.7656, 0.3099], ["O", 0.7687, 0.3352, 0.1452], ["N", 0.4806, 0.1416, 0.3167], ["Si", 0.19, 0.9471, 0.9708], ["N", 0.2268, 0.2916, 0.307], ["Si", 0.1443, 0.3794, 0.5441], ["O", 0.1098, 0.8821, 0.2371], ["Si", 0.7423, 0.9138, 0.9652], ["Si", 0.0744, 0.4438, 0.784], ["Si", 0.3409, 0.6247, 0.2484], ["Sc", 0.6448, 0.2593, 0.6104], ["N", 0.2065, 0.428, 0.8519], ["O", 0.7735, 0.0386, 0.9264], ["O", 0.5, 0.1297, 0.5502], ["O", 0.809, 0.143, 0.2683], ["Sc", 0.3888, 0.3324, 0.2575], ["O", 0.791, 0.5404, 0.5307], ["O", 0.1481, 0.4648, 0.441], ["Si", 0.8229, 0.3626, 0.8473], ["Si", 0.1859, 0.4311, 0.3067], ["O", 0.2788, 0.0387, 0.2493]]}, "run_times": ["r²SCAN and HSE06 on the channel in our DFT code, 2 runs (3 to 12 atoms): 24 to 45 s each on 16 vCPUs (AMD EPYC, Intel Xeon).", "melt, quench and vibrations of the glass with PET-MAD, 6 runs (115 atoms): 2,435 to 3,350 s each on 4 vCPUs (AMD EPYC).", "r²SCAN relaxation of the glass in our DFT code, 6 runs (115 atoms): 192 to 335 s each on 16 vCPUs (AMD EPYC, Intel Xeon).", "levels of the glass in our DFT code, once with HSE06 and twice with dielectric-dependent PBE0, 6 runs (115 atoms): 290 to 438 s each on 16 vCPUs (AMD EPYC, Intel Xeon).", "melt and quench of the film with PET-MAD, 16 runs (152 atoms): 2,594 to 3,321 s each on 4 vCPUs (AMD EPYC).", "relaxation of the sheet on the film with PET-MAD and D3, 16 runs (188 atoms): 354 to 867 s each on 4 vCPUs (AMD EPYC, Intel Xeon).", "r²SCAN+rVV10 relaxation of the stack in our DFT code, 16 runs (188 atoms): 85 to 270 s each on 16 vCPUs (AMD EPYC, Intel Xeon)."]}